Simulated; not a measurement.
{"formula": "FePd12Cu3", "space_group": "P4/mmm", "property": "electric field gradients and quadrupole couplings", "method": {"name": "r²SCAN", "program": "dft", "known_error": "In our tests on 74 crystals, none a known magnet or with a U, 83 quadrupole couplings lay typically 10% from the measured ones, but small ones can be far off, and in four salts with nearly degenerate d orbitals Fe's Mössbauer splittings were mostly 1.6 to 3 times too large."}, "notes": ["The gradients are those of the magnetic state, whose order, uneven filling of the orbitals or slight distortion can give a site a gradient or an asymmetry that the structure's symmetry forbids. An NQR line leaves out the hyperfine field of that order, which would split it.", "The remaining notes are on the crystal's structure and ground state.", "r²SCAN puts the magnetic metals Cr, Fe and Co too low in energy beside many of their compounds, so one that has been made can seem unstable, most of all where that element is among its competing phases.", "r²SCAN can give a metal moments that are too large, or that the real one lacks, and can choose the wrong order."], "caution": "Some of these results are doubtful; see the notes after them.", "structure": {"cell": {"a": 3.852, "c": 15.309}, "sites": [["Fe", "1a", 0, 0, 0], ["Pd", "1c", 0.5, 0.5, 0], ["Pd", "1d", 0.5, 0.5, 0.5], ["Pd", "2h", 0.5, 0.5, 0.2502], ["Pd", "4i", 0, 0.5, 0.1244], ["Pd", "4i", 0, 0.5, 0.3755], ["Cu", "1b", 0, 0, 0.5], ["Cu", "2g", 0, 0, 0.2508]], "relaxed_in": "r²SCAN", "starting_structure": "a calculated one from the Alexandria database"}, "values": {"sites": null}, "ground_state": {"method": "r²SCAN", "program": "dft", "energy_above_hull_meV_per_atom": 20, "magnetic_order": "ferromagnetic"}, "notes_on_the_results": {"notes": ["The gradients are for atoms at rest. Vzz is the tensor's principal value of largest size, in 10²¹ V/m², and η its asymmetry. C_Q is the size of eQVzz/h, for ⁶³Cu, which has spin 3/2 and Q = −220 mb (Stone, IAEA, INDC(NDS)-0833, 2021). A site's number counts its element's sites in the structure's order. None is given as a value, since a gradient at Cu didn't settle.", "The gradient at Cu1 didn't settle, since its Vzz of about +0.06 changes by 0.08 on a coarser mesh of k-points.", "At Cu2, Vzz = +0.23 along c and η = 0, so ⁶³Cu has C_Q = 1.21 MHz and its NQR line at 0.604 MHz. A coarser mesh of k-points changes it by 18%.", "By Löwdin's projections, Cu2's d orbitals hold 9.77 electrons, and dxy + dx²−y² − (dxz + dyz)/2 − dz² is 0.00, with z along the axis of Vzz. These counts move charge from anions to cations, so they compare only between sites with like neighbours, and to about 0.03 electron. A positive imbalance makes Vzz more positive, but uneven p orbitals, which aren't counted, often outweigh it.", "Vzz at other sites: Fe −0.74, Pd1 −3.05, Pd2 +2.02, Pd3 +0.75, Pd4 −1.59, Pd5 +1.15.", "At another element's site that isn't called unsure, a coarser mesh of k-points may change the gradient by up to a quarter, or by 0.04 × 10²¹ V/m² where it is small."]}, "run_times": {"this_property": ["r²SCAN single point with electric field gradients, 2 runs (16 atoms, spin-polarised): 54 s (392 k-points) and 72 s (864 k-points) on 16 vCPUs (AMD EPYC).", "r²SCAN single point (16 atoms, 1,152 k-points, spin-polarised): 2.5 min on 16 vCPUs (AMD EPYC).", "Together these used 74 vCPU-minutes."]}}